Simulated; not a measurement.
{"formula": "CsCu2TcI8", "space_group": "C2/m", "property": "magnetic ground state among collinear orders", "method": {"name": "r²SCAN+U+rVV10 (U = 3 eV on Cu)", "program": "dft", "known_error": "It can choose the wrong order, or give one to a crystal that really has none, and on three antiferromagnets of divalent Cu in our tests, r²SCAN with a U made the strongest coupling 1.3 to 1.9 times the measured one. Its competing phases and elements may have used any of our builds. Put on one zero, their energies agreed within 0.13 meV per atom in nine of ten, but about one magnetic run in fifty ended in another state."}, "notes": ["The moments are spins alone, and a site's is that within a sphere whose radius is about 0.4 of its atom's shortest bond. That holds only a third to three quarters of a 4d or 5d ion's spin.", "A label such as I2 counts that element's sites, in the structure's order.", "The values with spin–orbit coupling rest on a further run, with no atom moved and the spins started along c. All the others leave it out.", "With spin–orbit coupling a gap in r²SCAN+U+rVV10 is usually too narrow, so it needn't be nearer the real one than the gap without."], "caution": "Some of these results are doubtful; see the notes after them.", "structure": {"cell": {"a": 11.522, "b": 7.762, "c": 10.226, "beta": 106.85}, "sites": [["Cs", "2a", 0, 0, 0], ["Cu", "4i", 0.4038, 0, 0.6911], ["Tc", "2c", 0, 0, 0.5], ["I", "4i", 0.2278, 0, 0.4734], ["I", "4i", 0.3528, 0, 0.9182], ["I", "8j", 0.0614, 0.2476, 0.699]], "relaxed_in": "r²SCAN+U+rVV10 (U = 3 eV on Cu)", "starting_structure": "a calculated one from the Alexandria database"}, "values": {"magnetic_order": "antiferromagnetic", "kind_of_order_is_decided_in_this_method": true, "net_moment_μB_per_formula_unit": 0.0, "site_moments_μB": {"Tc": [2.15, -2.15], "I2": [0.21, -0.21]}, "with_spin_orbit": {"sizes_of_spin_moments_μB": {"Tc": 2.13, "I": {"from": 0.0, "to": 0.19}}}, "without_it_on_the_same_k_points": {"sizes_of_spin_moments_μB": {"Tc": 2.15, "I": {"from": 0.0, "to": 0.21}}}, "list_of_orders": [{"order": "the ground state's order (spins opposed in all of the Tc–Tc pairs at 6.96 Å and none at 10.22 Å)", "energy_meV_per_magnetic_atom": -27}, {"order": "spins opposed in half of the Tc–Tc pairs at 6.96 Å and all at 10.22 Å", "energy_meV_per_magnetic_atom": -24}, {"order": "parallel spins", "energy_meV_per_magnetic_atom": 0}, {"order": "spins opposed in all of the Tc–Tc pairs at 6.96 Å and all at 10.22 Å", "energy_meV_per_magnetic_atom": 82}]}, "ground_state": {"method": "r²SCAN+U+rVV10", "program": "dft", "energy_above_hull_meV_per_atom": 68}, "notes_on_the_results": {"notes": ["By their coarse meshes of k-points, the list's energies can be several meV off.", "Spins are opposed in all of the Tc–Tc pairs at 6.95 Å and in none at 7.76 Å. The spins form alternating (100) layers, 5.5 Å apart. With its spins parallel, the net moment is 2.00 μB per formula unit, which counts the spin outside the spheres too.", "This is the lowest state found from 15 collinear starts. The list's distances and energies, per Tc, are from rougher runs with fewer k-points, on the structure relaxed from parallel spins. With the two compared states relaxed and with the full k-points, this state lies 27 meV per Tc below parallel spins. The list leaves out further states, from +82 up.", "The crystal has moments on Tc, which has no U, and in our tests on such compounds so narrow a gap in r²SCAN+U+rVV10 was typically a seventh of HSE06's."]}}